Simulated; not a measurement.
{"formula": "Ca3Ni2As3", "space_group": "Cmcm", "property": "Bader charges", "method": {"name": "r²SCAN, with Bader's analysis of the density", "program": "our DFT code", "known_error": "In our tests on over 100 crystals, our DFT code's and VASP's mean charges of an element differed by 0.01 e in the median, and by about 0.3 e at most, in perchlorates, where our DFT code's match a calculation with all the electrons."}, "notes": ["Sites are numbered by element in the order of the structure's list, and are given only where an element's atoms differ by 0.05 e or more.", "A Bader charge is not an oxidation state: in a salt it's usually smaller, and in an alloy it also counts how the atoms share the space.", "Our own script averages the atoms' charges, and gives any maximum of the density on a bond between two like atoms of a non-metal or metalloid to those atoms.", "Electrons between the atoms, as in an electride, count as an atom's unless the density has a maximum there."], "values": {"mean_charges_e": {"Ca": 1.37, "Ni": -0.28, "As": -1.18}, "charges_of_unlike_sites_e": {"As1": -1.57, "As2": -0.99}, "mean_basin_volumes_Å3": {"Ca": 13.9, "Ni": 16.5, "As": 27.5}}, "structure": {"cell": {"a": 4.144, "b": 10.793, "c": 14.066}, "sites": [["Ca", "4c", 0, 0.1439, 0.25], ["Ca", "8f", 0, 0.4209, 0.1062], ["Ni", "8f", 0, 0.2804, 0.5952], ["As", "4c", 0, 0.8383, 0.25], ["As", "8f", 0, 0.1413, 0.0433]], "relaxed_in": "r²SCAN", "starting_structure": "a calculated one from the Alexandria database"}, "ground_state": {"method": "r²SCAN", "program": "our DFT code", "energy_above_hull_meV_per_atom": 58, "magnetic_order": "none"}, "run_times": {"this_property": ["Our DFT code, r²SCAN single point with Bader charges (16 atoms, 288 k-points): 23 s on 16 vCPUs (AMD EPYC)."]}}